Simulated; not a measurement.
{"formula": "AgTi3Te6", "space_group": "R-3", "property": "altermagnetism and spin splitting", "method": {"name": "r²SCAN+rVV10", "program": "dft", "known_error": "Its classing of a given order agreed with a second analysis for all 137 antiferromagnets in our tests, so it is as sure as the calculated order and structure."}, "notes": ["In the calculated order, spins are parallel out to 6.68 Å, and opposed in all of the Ti2–Ti2 pairs at 6.72 Å and in all of the Ti1–Ti2 pairs at 6.96 Å. An element's sites are numbered as they come in the structure. The real crystal's pattern can be another.", "The values leave out spin–orbit coupling."], "caution": "The crystal's structure or ground state is in some doubt; see the notes after the results.", "structure": {"cell": {"a": 6.678, "c": 20.639}, "sites": [["Ag", "3a", 0, 0, 0], ["Ti", "3b", 0, 0, 0.5], ["Ti", "6c", 0, 0, 0.1628], ["Te", "18f", 0.0028, 0.3474, 0.9143]], "relaxed_in": "r²SCAN+rVV10", "starting_structure": "a calculated one from the Open Quantum Materials Database"}, "values": {"is_altermagnet": false, "largest_spin_moment_within_a_sphere_μB": 0.39}, "ground_state": {"method": "r²SCAN+rVV10", "program": "dft", "energy_above_hull_meV_per_atom": 38, "magnetic_order": "antiferromagnetic", "kind_of_order_is_decided_in_this_method": false}, "notes_on_the_results": {"notes": ["It isn't an altermagnet, since a translation takes one spin's atoms to the other's, which makes the two spins' bands the same at every k-point. None of the orders that were searched is one.", "The remaining notes are on the crystal's structure and ground state.", "The magnetic order is undecided, since the lowest states are too close to rank with confidence. DFT often gives a metal weak moments that the real one lacks, so this one's may not be real."]}}